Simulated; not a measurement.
{"material": "YIn on AlGaN₂(0001)", "family": "contacts to nitride semiconductors", "design": {"semiconductor": "AlGaN2", "face": "(0001)", "contact": "YIn"}, "name": "YIn on AlGaN₂(0001)", "semiconductor": "AlGaN2", "semiconductor_face": "(0001)", "contact": "YIn", "contact_structure": "relaxed from COD 1539397", "contact_space_group": "Pm-3m", "spin": "none, so any magnetic order is left out", "terminating_element": null, "segregated_element": null, "method": "Periodic cells of alternating semiconductor and contact, each with two interfaces and its own orientation of the contact, which takes the strain. The learned potential PET-MAD chose each cell's endings and arrangement. Our DFT code then relaxed all but the semiconductor's middle in r²SCAN (PAW, 480 eV). A barrier joins r²SCAN's Fermi level to the bulk's HSE06 band edges through the electrostatic potential in that middle, with spin–orbit coupling in the valence edge. It is the named face's, and the interface energy is the mean of that face's and the opposite one's. The interface energy is against the bulk semiconductor and the strained contact, whose strain energy is the learned potential's, at the chemical potentials given, which are in the middle of any range that is left free, and against the pure element for any added atoms. That with no reservoir has each cell at the potentials that favour it least, of those that the two crystals allow with the difference between the two mixed elements held as given. A relaxation has settled once its forces are under 0.12 eV/Å and the next step promises under 0.03 eV, or once they are under 0.35 eV/Å and two steps have gained under 0.03 eV.", "check_against_measurements": {"summary": "This method failed its comparison with measurements on such contacts. Against published electron barriers of 13 contacts on GaN and AlN, it was 1.16 eV off (root mean square), though studies of n-type and p-type layers differ by more than that among themselves. Within one study, the difference between two contacts was 1.00 eV off, which is worse than the 0.42 eV of predicting none. AlGaN₂, BN, most compounds and interface energies are unchecked. That comparison came before the search was made to favour stoichiometric faces, and a rerun of most of its cases was still worse than predicting none. The calculated gaps of GaN and AlN are 3.15 and 5.61 eV, against a measured 3.43 (Liu et al., MRS Proceedings) and 6.02 (Physical Review B 82, 075208, 2010). So these values are this method's, and aren't known to be a real contact's.", "properties": {}}, "notes": ["with one cell, the barrier is that of the arrangement found, and another search could give a different one", "across this face the ordered alloy is a stack of pure planes, and each face is tried with only three of its four endings, so which parent compound's layer the contact meets, and a surplus of up to a plane, needn't be a preference", "on this polar face the barrier is rough, as the potential's slope in the semiconductor's middle is followed in a straight line to the face", "every interface is clean and at 0 K; the search lets the outer 3 to 4 Å of each crystal mix, which for a reactive metal can take up most or all of the contact, as that may be only 11 Å thick", "the search is short and can miss the lowest arrangement, and the barriers have no image lowering or band bending", "the k-mesh is shifted to leave out the zone's centre, so states at a band's very edge aren't sampled; a negative barrier means that the Fermi level lies in the band, and its size is rough", "VASP supplied the band edges' small steps from the k-mesh to the true extrema, and the spin–orbit shift", "the two mixed elements' chemical potentials differ as the energies of formation of AlN and GaN do, or as nearly as the contact allows", "in choosing the cells, any more or less N than a stoichiometric face has was priced at whichever end of the semiconductor's range of chemical potentials favours it least", "AlGaN₂ is an ordered crystal, which stands for the alloy with equal parts", "the search could add or remove outer atoms, so the element that meets the contact needn't be the one that usually ends this face"], "caution": "Some of these results are doubtful; see the notes after them.", "electron_barrier_eV": 1.26, "hole_barrier_eV": 2.93, "hse06_band_gap_eV": 4.18, "interface_energy_J_per_m2": 0.11, "interface_energy_with_no_reservoir_J_per_m2": 1.06, "values_are": "means over the cells", "cells_without_a_result": 0, "barrier_standard_error_eV": 0.27, "barrier_standard_error_is": "from the 0.27 eV by which such a contact's cells usually scatter", "chemical_potentials_against_the_elements_eV": {"Al": -2.6, "Ga": -0.65, "N": -0.65, "Y": -0.62, "In": -0.62}, "cells": [{"contact_face": "(100)", "contact_strains_percent": [2.6, -1.2], "area_angstrom2": 42.8, "formula": "Al20Ga19In9N43Y13", "electron_barrier_eV": 1.26, "hole_barrier_eV": 2.93, "interface_energy_J_per_m2": 0.11, "rough_electron_barrier_at_the_opposite_face_eV": 1.05, "k_mesh": [6, 4, 1], "largest_force_eV_per_angstrom": 0.102, "relaxation_settled": true, "thickest_mixed_layer_angstrom": 0.8, "contact_atoms": 22, "contact_atoms_over_3.6_angstrom_from_the_semiconductors": 12, "structure_from_the_learned_potential": {"lattice_angstrom": [[0.0, 5.448, 0.0], [-7.864, -2.724, 0.0], [-3.008, 0.602, 34.849]], "species": ["In", "In", "In", "Y", "Y", "Y", "N", "N", "N", "N", "N", "Y", "Ga", "Ga", "Ga", "Ga", "N", "N", "N", "N", "N", "Al", "Al", "Al", "Al", "Al", "N", "N", "N", "N", "N", "Ga", "Ga", "Ga", "Ga", "Ga", "N", "N", "N", "N", "N", "Al", "Al", "Al", "Al", "Al", "N", "N", "N", "N", "N", "Ga", "Ga", "Ga", "Ga", "Ga", "N", "N", "N", "N", "N", "Al", "Al", "Al", "Al", "Al", "N", "N", "N", "N", "N", "Ga", "Ga", "Ga", "Ga", "Ga", "Al", "Al", "N", "N", "N", "N", "Al", "N", "Al", "Al", "N", "N", "Y", "Y", "N", "Y", "In", "In", "In", "Y", "Y", "Y", "In", "In", "In", "Y", "Y", "Y"], "cartesian_positions_angstrom": [[-1.098, 3.867, -14.499], [-6.476, -1.132, -14.461], [-3.86, 1.216, -14.426], [-3.784, 3.945, -12.626], [-1.178, 1.147, -12.513], [-6.431, 1.491, -12.428], [-5.013, 2.841, -10.898], [-1.467, 2.633, -10.809], [-3.125, -0.31, -10.837], [-0.026, 0.011, -10.72], [-6.279, 0.169, -10.52], [-3.305, 1.721, -10.003], [-1.532, 4.417, -10.017], [-4.816, -0.909, -9.933], [-7.796, -0.877, -9.909], [-6.382, 1.947, -9.746], [-1.57, 4.522, -8.009], [-4.711, -0.917, -7.97], [0.002, 1.817, -7.956], [-6.288, 1.852, -7.861], [-3.157, 1.807, -7.795], [-1.577, 2.722, -7.317], [-6.289, -0.003, -7.331], [-3.131, -0.018, -7.31], [-0.034, 0.011, -7.319], [-4.701, 2.737, -7.251], [-6.288, 0.001, -5.456], [-3.144, -0.02, -5.436], [-4.728, 2.735, -5.398], [-0.016, 0.004, -5.448], [-1.559, 2.731, -5.438], [-7.86, -0.905, -4.754], [-4.721, -0.9, -4.74], [-6.303, 1.818, -4.754], [-1.573, 4.536, -4.744], [-3.138, 1.812, -4.765], [-7.864, -0.908, -2.798], [-4.718, -0.908, -2.798], [-6.291, 1.816, -2.798], [-1.573, 4.54, -2.798], [-3.145, 1.816, -2.798], [-6.291, 0.0, -2.226], [-3.145, 0.0, -2.226], [-4.718, 2.724, -2.226], [0.0, 0.0, -2.226], [-1.573, 2.724, -2.226], [-6.291, 0.0, -0.334], [-3.145, 0.0, -0.334], [-4.718, 2.724, -0.334], [0.0, 0.0, -0.334], [-1.573, 2.724, -0.334], [-7.864, -0.908, 0.334], [-4.718, -0.908, 0.334], [-6.291, 1.816, 0.334], [-1.573, 4.54, 0.334], [-3.145, 1.816, 0.334], [-7.864, -0.908, 2.3], [-4.718, -0.908, 2.3], [-6.291, 1.816, 2.3], [-1.573, 4.54, 2.3], [-3.145, 1.816, 2.3], [-6.291, 0.0, 2.872], [-3.145, 0.0, 2.872], [-4.718, 2.724, 2.872], [0.0, 0.0, 2.872], [-1.573, 2.724, 2.872], [-6.312, -0.014, 4.835], [-3.096, 0.002, 4.774], [-4.701, 2.71, 4.83], [-0.052, 0.0, 4.774], [-1.574, 2.746, 4.792], [-7.93, -0.939, 5.423], [-4.663, -0.877, 5.308], [-6.346, 1.849, 5.308], [-1.574, 4.525, 5.535], [-3.084, 1.787, 5.423], [-4.716, 2.724, 7.429], [-6.294, -0.001, 7.42], [-4.709, -0.902, 7.322], [-6.3, 1.822, 7.326], [-3.137, 1.804, 7.456], [-7.871, -0.92, 7.46], [-3.189, -0.026, 8.118], [-1.571, 4.536, 7.521], [-7.819, 2.7, 8.125], [-1.573, 2.715, 8.151], [-3.47, -0.007, 9.923], [-7.544, 2.722, 9.932], [-3.646, 1.96, 10.705], [-7.375, -0.754, 10.716], [-1.578, 2.631, 10.009], [-1.579, 4.728, 10.884], [-6.737, 1.904, 12.943], [-4.254, -0.95, 12.962], [-1.594, 2.121, 13.214], [-1.564, -0.585, 14.699], [-6.775, -0.858, 14.762], [-4.24, 1.757, 14.768], [-1.598, 2.205, 16.573], [-6.866, 1.83, 16.555], [-4.117, -1.008, 16.584], [-1.535, -0.548, 18.439], [-6.802, -0.871, 18.436], [-4.249, 1.766, 18.448]]}, "structure_relaxed_in_r2scan": {"lattice_angstrom": [[0.0, 5.448, 0.0], [-7.864, -2.724, 0.0], [-3.032, 0.439, 34.879]], "species": ["In", "In", "In", "Y", "Y", "Y", "N", "N", "N", "N", "N", "Y", "Ga", "Ga", "Ga", "Ga", "N", "N", "N", "N", "N", "Al", "Al", "Al", "Al", "Al", "N", "N", "N", "N", "N", "Ga", "Ga", "Ga", "Ga", "Ga", "N", "N", "N", "N", "N", "Al", "Al", "Al", "Al", "Al", "N", "N", "N", "N", "N", "Ga", "Ga", "Ga", "Ga", "Ga", "N", "N", "N", "N", "N", "Al", "Al", "Al", "Al", "Al", "N", "N", "N", "N", "N", "Ga", "Ga", "Ga", "Ga", "Ga", "Al", "Al", "N", "N", "N", "N", "Al", "N", "Al", "Al", "N", "N", "Y", "Y", "N", "Y", "In", "In", "In", "Y", "Y", "Y", "In", "In", "In", "Y", "Y", "Y"], "cartesian_positions_angstrom": [[-1.116, 3.99, -14.464], [-6.434, -1.194, -14.449], [-3.789, 1.304, -14.434], [-3.798, 4.005, -12.63], [-1.112, 1.228, -12.574], [-6.41, 1.524, -12.473], [-5.024, 2.847, -10.866], [-1.432, 2.639, -10.762], [-3.14, -0.334, -10.761], [-0.021, 0.024, -10.684], [-6.267, 0.171, -10.491], [-3.289, 1.726, -10.062], [-1.518, 4.424, -10.03], [-4.816, -0.916, -9.914], [-7.778, -0.887, -9.908], [-6.378, 1.939, -9.756], [-1.564, 4.522, -7.976], [-4.714, -0.921, -7.93], [0.006, 1.818, -7.925], [-6.292, 1.853, -7.847], [-3.159, 1.806, -7.81], [-1.576, 2.722, -7.334], [-6.288, -0.001, -7.336], [-3.13, -0.019, -7.326], [-0.032, 0.011, -7.322], [-4.704, 2.733, -7.264], [-6.287, 0.002, -5.439], [-3.142, -0.017, -5.428], [-4.724, 2.73, -5.39], [-0.012, 0.003, -5.431], [-1.561, 2.727, -5.431], [-7.86, -0.906, -4.762], [-4.719, -0.902, -4.75], [-6.301, 1.817, -4.76], [-1.573, 4.534, -4.753], [-3.136, 1.81, -4.772], [-7.864, -0.908, -2.798], [-4.718, -0.908, -2.798], [-6.291, 1.816, -2.798], [-1.573, 4.54, -2.798], [-3.145, 1.816, -2.798], [-6.291, 0.0, -2.226], [-3.145, 0.0, -2.226], [-4.718, 2.724, -2.226], [0.0, 0.0, -2.226], [-1.573, 2.724, -2.226], [-6.291, 0.0, -0.334], [-3.145, 0.0, -0.334], [-4.718, 2.724, -0.334], [0.0, 0.0, -0.334], [-1.573, 2.724, -0.334], [-7.864, -0.908, 0.334], [-4.718, -0.908, 0.334], [-6.291, 1.816, 0.334], [-1.573, 4.54, 0.334], [-3.145, 1.816, 0.334], [-7.864, -0.908, 2.3], [-4.718, -0.908, 2.3], [-6.291, 1.816, 2.3], [-1.573, 4.54, 2.3], [-3.145, 1.816, 2.3], [-6.291, 0.0, 2.872], [-3.145, 0.0, 2.872], [-4.718, 2.724, 2.872], [0.0, 0.0, 2.872], [-1.573, 2.724, 2.872], [-6.3, -0.008, 4.76], [-3.126, 0.004, 4.764], [-4.709, 2.716, 4.759], [-0.019, 0.005, 4.764], [-1.573, 2.734, 4.778], [-7.88, -0.914, 5.444], [-4.7, -0.901, 5.373], [-6.309, 1.825, 5.373], [-1.572, 4.54, 5.498], [-3.129, 1.81, 5.444], [-4.745, 2.729, 7.809], [-6.262, 0.006, 7.799], [-4.708, -0.911, 7.326], [-6.301, 1.814, 7.326], [-3.146, 1.811, 7.424], [-7.861, -0.912, 7.427], [-3.179, -0.02, 8.086], [-1.573, 4.547, 7.462], [-7.83, 2.703, 8.088], [-1.573, 2.724, 8.09], [-3.386, 0.002, 9.91], [-7.624, 2.723, 9.914], [-3.603, 1.967, 10.674], [-7.412, -0.759, 10.679], [-1.574, 2.669, 9.948], [-1.576, 4.68, 10.888], [-6.747, 1.854, 12.965], [-4.245, -0.855, 12.989], [-1.577, 1.705, 13.149], [-1.564, -1.008, 14.759], [-6.803, -0.905, 14.754], [-4.207, 1.825, 14.761], [-1.577, 1.793, 16.622], [-6.814, 1.812, 16.607], [-4.186, -0.911, 16.605], [-1.555, -0.853, 18.478], [-6.813, -0.931, 18.47], [-4.204, 1.782, 18.468]]}}], "notes_on_the_results": {"notes": ["in cell 1 the two interfaces together hold much more N than the semiconductor's formula gives, as the search could add and remove atoms; a real contact with less N to draw on could have another barrier", "the search could add or remove atoms at the chemical potentials given, as if from a reservoir, and the interface energy includes what that gained; had the two crystals been their only source, with pure elements left over or the alloy's proportions shifted, the same cells would give 1.06 J/m², or less if those elements reacted in turn"]}, "run_times": ["structure search with the learned potential PET-MAD, 2 runs (62 to 104 atoms): 495 to 694 s each on 16 vCPUs (AMD EPYC).", "r²SCAN relaxation in our DFT code (104 atoms): 183 s on 16 vCPUs (AMD EPYC).", "r²SCAN single point in our DFT code (104 atoms): 330 s on 16 vCPUs (AMD EPYC)."]}